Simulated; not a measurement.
{"formula": "Ta3Ag", "space_group": "Cmmm", "property": "orbital make-up of the electronic states", "method": {"name": "r²SCAN, with Löwdin's projections of the states", "program": "our DFT code", "known_error": "In our tests on 61 crystals, our DFT code and VASP agreed within 0.05 eV on a centre and 1 point on a share nine times in ten, but another choice of orbitals often changes a share by 10 to 60% of itself, and typically moves a centre by 0.1 eV, or by 0.3 for an early metal's d and 0.7 for a metal's p."}, "notes": ["Our DFT code projects the states on free atoms' orbitals, made orthogonal by Löwdin's method, and our own script averages over energy, so counts and shares are approximate.", "A shell's centre is the mean energy of the middle 80% of its filled states, over all its element's atoms, and its marks are the means around their 10% and 90% points. Its count includes its share of the bonds, so a formally empty shell has one too.", "Energies are from the Fermi level, and states are counted down to −12 eV, or −17 for Ta 5d. A shell may have gaps between its marks, so its centre is a mean and needn't be a level. Weight in a distant band can pull a mark far out, and the centre too.", "Densities of states are of both spins, and are converged to about 5%, except beside narrow peaks and in dips. Those at the Fermi level are averaged over about 0.1 eV, so beside a steep edge they take in its tail.", "The rest of the states lies in shells that aren't named, such as most elements' outer s, or in no orbital, as between the atoms. Most metals' empty p shells aren't projected on, so their neighbours' counts and shares take in part of that weight.", "These states are calculated without spin–orbit coupling, which would split Ta 5d."], "structure": {"cell": {"a": 3.395, "b": 4.46, "c": 9.379}, "sites": [["Ta", "2a", 0, 0, 0], ["Ta", "4l", 0, 0.5, 0.2467], ["Ag", "2d", 0, 0, 0.5]], "relaxed_in": "r²SCAN", "starting_structure": "a calculated one from the Alexandria database"}, "values": {"filled_shells": {"Ta 5d": {"electrons_per_atom": 4.1, "centre_eV": -1.83, "lower_mark_eV": -4.2, "upper_mark_eV": -0.4}, "Ag 4d": {"electrons_per_atom": 9.7, "centre_eV": -5.23, "lower_mark_eV": -6.2, "upper_mark_eV": -3.7}}, "states_at_the_fermi_level_per_eV_per_atom": 0.75, "mean_states_per_eV_per_atom_in_ranges_from_the_fermi_level": {"−1.5 to 0 eV": 1.13, "−0.3 to 0 eV": 1.07, "0 to 0.3 eV": 0.61, "0 to 1.5 eV": 0.59}, "shares_at_the_fermi_level_percent": {"Ta 5d": 80, "Ag 4d": 2, "the rest": 18}, "states_at_the_fermi_level_per_eV_per_atom_of_its_element": {"Ta 5d": 0.8, "Ag 4d": 0.062}}, "ground_state": {"method": "r²SCAN", "program": "our DFT code", "energy_above_hull_meV_per_atom": 125, "magnetic_order": "none"}, "notes_on_the_results": {"notes": ["Within 1.5 eV of the Fermi level the density of states, per eV and atom and averaged over about 0.1 eV, is highest (1.30) at −1.35 eV. It stays above half of that from −2.08 to +0.08 eV, which reaches beyond those 1.5 eV. Within 1.5 eV of the Fermi level it is lowest (0.29) at +1.40 eV."]}, "run_times": {"this_property": ["Our DFT code, r²SCAN single point with density of states (4 atoms, 676 k-points, 4,032-point k-mesh for the density of states): 28 s on 4 vCPUs (Intel Xeon)."]}}